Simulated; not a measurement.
{"formula": "La3Rh4Ge4", "space_group": "Immm", "property": "shifts of the vibrations at Γ with pressure", "method": {"name": "harmonic modes at Γ, from force constants by perturbation theory in r²SCAN, in cells with 2% less and more volume, with the shape and atoms relaxed", "program": "The DFT code, with our own scripts for the modes and their slopes", "known_error": "In our only test on a metal, Sb, the slope was nearly twice the measured one, while in 14 insulators without moments, half of 62 measured slopes, all under 10 cm⁻¹ per GPa, were met within 0.4."}, "notes": ["A Grüneisen parameter is −d ln ν/d ln V, and a slope is that times the frequency over the bulk modulus, both at zero pressure and 0 K.", "Under 50 cm⁻¹ neither a Grüneisen parameter nor a slope counts as a value, since a small error in the forces can change them much.", "In our tests, two codes' Grüneisen parameters differed by up to 0.15 for lines above 170 cm⁻¹, and mostly by up to 0.4 for those from 90 to 150, and none under 90 was compared. For a line near 90 cm⁻¹ that pressure softens fast, they were −5.9 and −4.4.", "In our tests on 20 non-magnetic metals in r²SCAN, 1.5 times the k-points along each axis changed the highest line's Grüneisen parameter by 3% or less in 18, and by 10 and 14% in the other two.", "The k-points can move a metal's low modes far: in our tests a denser mesh raised one by half in one metal, and made a large imaginary one real in another.", "Wavevectors q are in the reciprocal axes of the conventional cell."], "caution": "Some of these results are doubtful; see the notes after them.", "values": {"highest_mode_slope_cm-1_per_GPa": 4.5, "highest_mode_gruneisen_parameter": 2.1, "least_gruneisen_parameter_of_modes_from_50_cm-1": 1.1, "modes": [{"frequency_cm-1": 43, "symmetry": "B2u", "allowed_in": "infrared", "gruneisen_parameter": null, "slope_cm-1_per_GPa": null, "kinetic_energy_and_motion": "Rh 37%, La 35%, Ge 28%"}, {"frequency_cm-1": 52, "symmetry": "B3u", "allowed_in": "infrared", "gruneisen_parameter": 1.7, "slope_cm-1_per_GPa": 0.8, "kinetic_energy_and_motion": "La 41%, Ge 30%, Rh 29%"}, {"frequency_cm-1": 66, "symmetry": "B2g", "allowed_in": "Raman", "gruneisen_parameter": 1.3, "slope_cm-1_per_GPa": 0.8, "kinetic_energy_and_motion": "Rh 55%, La 37%"}, {"frequency_cm-1": 68, "symmetry": "B3g", "allowed_in": "Raman", "gruneisen_parameter": 2.2, "slope_cm-1_per_GPa": 1.3, "kinetic_energy_and_motion": "La 89%"}, {"frequency_cm-1": 77, "symmetry": "B2g", "allowed_in": "Raman", "gruneisen_parameter": 2.7, "slope_cm-1_per_GPa": 1.8, "kinetic_energy_and_motion": "Rh 43%, La 39%, Ge 18%"}, {"frequency_cm-1": 84, "symmetry": "B3u", "allowed_in": "infrared", "gruneisen_parameter": 2.4, "slope_cm-1_per_GPa": 1.7, "kinetic_energy_and_motion": "Rh 69%, La 20%"}, {"frequency_cm-1": 89, "symmetry": "B1u", "allowed_in": "infrared", "gruneisen_parameter": 2.5, "slope_cm-1_per_GPa": 1.9, "kinetic_energy_and_motion": "La 71%, Rh 22%"}, {"frequency_cm-1": 91, "symmetry": "B3g", "allowed_in": "Raman", "gruneisen_parameter": 2.1, "slope_cm-1_per_GPa": 1.6, "kinetic_energy_and_motion": "Rh 67%, Ge 28%"}, {"frequency_cm-1": 92, "symmetry": "B2u", "allowed_in": "infrared", "gruneisen_parameter": 2.6, "slope_cm-1_per_GPa": 2.0, "kinetic_energy_and_motion": "La 57%, Rh 35%"}, {"frequency_cm-1": 99, "symmetry": "Ag", "allowed_in": "Raman", "gruneisen_parameter": 2.0, "slope_cm-1_per_GPa": 1.7, "kinetic_energy_and_motion": "La 98%"}, {"frequency_cm-1": 101, "symmetry": "B3u", "allowed_in": "infrared", "gruneisen_parameter": 2.1, "slope_cm-1_per_GPa": 1.8, "kinetic_energy_and_motion": "La 62%, Rh 33%"}, {"frequency_cm-1": 101, "symmetry": "B1u", "allowed_in": "infrared", "gruneisen_parameter": 2.0, "slope_cm-1_per_GPa": 1.7, "kinetic_energy_and_motion": "La 78%"}, {"frequency_cm-1": 123, "symmetry": "B2g", "allowed_in": "Raman", "gruneisen_parameter": 1.6, "slope_cm-1_per_GPa": 1.7, "kinetic_energy_and_motion": "Ge 80%"}, {"frequency_cm-1": 123, "symmetry": "B2u", "allowed_in": "infrared", "gruneisen_parameter": 2.0, "slope_cm-1_per_GPa": 2.1, "kinetic_energy_and_motion": "La 64%, Rh 34%"}, {"frequency_cm-1": 125, "symmetry": "Ag", "allowed_in": "Raman", "gruneisen_parameter": 2.1, "slope_cm-1_per_GPa": 2.2, "kinetic_energy_and_motion": "Rh 87%"}, {"frequency_cm-1": 138, "symmetry": "B1u", "allowed_in": "infrared", "gruneisen_parameter": 1.9, "slope_cm-1_per_GPa": 2.2, "kinetic_energy_and_motion": "Rh 56%, Ge 39%"}, {"frequency_cm-1": 140, "symmetry": "B3g", "allowed_in": "Raman", "gruneisen_parameter": 1.1, "slope_cm-1_per_GPa": 1.3, "kinetic_energy_and_motion": "Ge 52%, Rh 43%"}, {"frequency_cm-1": 141, "symmetry": "B3u", "allowed_in": "infrared", "gruneisen_parameter": 2.0, "slope_cm-1_per_GPa": 2.4, "kinetic_energy_and_motion": "Ge 60%, La 38%"}, {"frequency_cm-1": 146, "symmetry": "B2g", "allowed_in": "Raman", "gruneisen_parameter": 1.4, "slope_cm-1_per_GPa": 1.8, "kinetic_energy_and_motion": "Ge 48%, Rh 40%"}, {"frequency_cm-1": 158, "symmetry": "Ag", "allowed_in": "Raman", "gruneisen_parameter": 1.6, "slope_cm-1_per_GPa": 2.1, "kinetic_energy_and_motion": "Rh 100%"}, {"frequency_cm-1": 175, "symmetry": "B1u", "allowed_in": "infrared", "gruneisen_parameter": 1.89, "slope_cm-1_per_GPa": 2.8, "kinetic_energy_and_motion": "Ge 48%, Rh 43%; stretches Rh–Ge"}, {"frequency_cm-1": 217, "symmetry": "B3g", "allowed_in": "Raman", "gruneisen_parameter": 1.98, "slope_cm-1_per_GPa": 3.7, "kinetic_energy_and_motion": "Ge 71%, Rh 29%; stretches Rh–Ge"}, {"frequency_cm-1": 219, "symmetry": "B2u", "allowed_in": "infrared", "gruneisen_parameter": 1.39, "slope_cm-1_per_GPa": 2.6, "kinetic_energy_and_motion": "Ge 69%, Rh 29%; stretches Rh–Ge"}, {"frequency_cm-1": 225, "symmetry": "B2u", "allowed_in": "infrared", "gruneisen_parameter": 2.1, "slope_cm-1_per_GPa": 4.0, "kinetic_energy_and_motion": "Ge 67%, Rh 29%; stretches Rh–Ge"}, {"frequency_cm-1": 230, "symmetry": "Ag", "allowed_in": "Raman", "gruneisen_parameter": 2.5, "slope_cm-1_per_GPa": 4.9, "kinetic_energy_and_motion": "Ge 96%; stretches Ge–Ge"}, {"frequency_cm-1": 233, "symmetry": "B3u", "allowed_in": "infrared", "gruneisen_parameter": 1.82, "slope_cm-1_per_GPa": 3.6, "kinetic_energy_and_motion": "Ge 68%, Rh 31%; stretches Rh–Ge"}, {"frequency_cm-1": 237, "symmetry": "B1u", "allowed_in": "infrared", "gruneisen_parameter": 1.9, "slope_cm-1_per_GPa": 3.9, "kinetic_energy_and_motion": "Ge 72%, Rh 28%; stretches Rh–Ge"}, {"frequency_cm-1": 238, "symmetry": "B3g", "allowed_in": "Raman", "gruneisen_parameter": 1.79, "slope_cm-1_per_GPa": 3.6, "kinetic_energy_and_motion": "Rh 56%, Ge 43%; stretches Rh–Ge"}, {"frequency_cm-1": 248, "symmetry": "Ag", "allowed_in": "Raman", "gruneisen_parameter": 1.79, "slope_cm-1_per_GPa": 3.8, "kinetic_energy_and_motion": "Ge 88%; stretches Rh–Ge"}, {"frequency_cm-1": 249, "symmetry": "B2g", "allowed_in": "Raman", "gruneisen_parameter": 2.1, "slope_cm-1_per_GPa": 4.5, "kinetic_energy_and_motion": "Rh 54%, Ge 46%; stretches Rh–Ge"}], "bulk_modulus_GPa": 117, "percent_change_of_axes_for_1_percent_of_volume": {"a": 0.46, "b": 0.23, "c": 0.3}}, "structure": {"cell": {"a": 4.19, "b": 4.246, "c": 25.354}, "sites": [["La", "2a", 0, 0, 0], ["La", "4j", 0.5, 0, 0.3556], ["Rh", "4i", 0, 0, 0.2498], ["Rh", "4j", 0.5, 0, 0.1006], ["Ge", "4i", 0, 0, 0.4506], ["Ge", "4j", 0.5, 0, 0.1989]], "relaxed_in": "r²SCAN", "starting_structure": "a calculated one from the Materials Project"}, "ground_state": {"method": "r²SCAN", "program": "dft", "energy_above_hull_meV_per_atom": 0, "magnetic_order": "none"}, "notes_on_the_results": {"notes": ["If it's really a metal, free electrons largely hide the infrared lines.", "Its harmonic spectrum, by frozen waves, has a mode of 21i cm⁻¹ at q = (1/2, 0, 0), so the crystal may distort at 0 K, and all of this is for the undistorted structure."]}, "run_times": {"this_property": ["r²SCAN relaxation in a fixed cell, 6 runs (11 atoms, 400 k-points): from 57 s (2 steps) to 2.0 min (4 steps) on 4 vCPUs, summing to 8.4 min.", "r²SCAN DFPT Γ-point phonons with their ground state, 3 runs (11 atoms, 400 k-points): 66 min to 1.7 h each on 16 vCPUs, summing to 4.1 h.", "Together these used 65 vCPU-hours."]}}